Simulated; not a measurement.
{"formula": "BaV2O5(SeO3)", "space_group": "Pnma", "property": "an insulator's quasiparticle gap, as photoemission measures it", "method": {"name": "G₀W₀, starting from the crystal as relaxed in r²SCAN", "program": "dft", "settings": {"start": "HSE06"}, "as_run": ["G₀W₀ from HSE06, by the DFT code, on the structure that r²SCAN relaxed in the DFT code, with the screening's full dependence on frequency and without spin–orbit coupling or phonons."], "by_quantity": ["band gap, least direct gap: G₀W₀ from HSE06"], "in_general": "One step of many-body perturbation theory corrects a starting functional's band edges for screened exchange and correlation. Excitons, phonons and spin–orbit coupling, which usually lower absorption edges, are left out. Started from r²SCAN it averaged 0.1 eV above 24 simple solids' measured gaps, and started from HSE06 0.3, scattering by 0.2. Those tests extrapolated the basis, where this calculation takes the DFT code's correction for it, and their errors needn't hold where compact d or f levels form a band edge. The DFT code calculates the quasiparticle levels. Our own scripts extrapolate them in k-points, apply the DFT code's correction for the incomplete basis, interpolate the corrections onto the crystal's denser bands, and for heavy atoms may estimate spin–orbit coupling from its effect in r²SCAN."}, "notes": ["G₀W₀ from HSE06, by the DFT code, on the structure that r²SCAN relaxed in the DFT code, with the screening's full dependence on frequency and without spin–orbit coupling or phonons."], "caution": "Some of these results are doubtful; see the notes after them.", "values": {"band_gap_by_G₀W₀_from_HSE06_in_eV": 3.84, "least_direct_gap_by_G₀W₀_from_HSE06_in_eV": 3.84, "excess_of_the_least_direct_gap_over_the_band_gap_by_G₀W₀_from_HSE06_in_eV": 0}, "structure": {"cell": {"a": 14.051, "b": 5.366, "c": 9.02}, "sites": [["Ba", "4c", 0.0784, 0.25, 0.199], ["V", "4c", 0.2868, 0.25, 0.4404], ["V", "4c", 0.3391, 0.25, 0.0313], ["Se", "4c", 0.1021, 0.25, 0.7798], ["O", "4c", 0.2754, 0.25, 0.1878], ["O", "4c", 0.3043, 0.25, 0.614], ["O", "4c", 0.451, 0.25, 0.079], ["O", "4c", 0.4851, 0.25, 0.7373], ["O", "8d", 0.112, 0.0041, 0.9061], ["O", "8d", 0.1932, 0.0133, 0.4226]], "relaxed_in": "r²SCAN", "starting_structure": "a measured one from the Crystallography Open Database"}, "notes_on_the_results": {"notes": ["Band gap by G₀W₀: 3.84 eV, direct, at Γ. Other k-points, in another valley or along a flat band, lie so near an edge in energy that whether the gap is direct is too close to tell. Taken at face value, the valence band is 0.03 eV lower at the zone-boundary point k = (0.5, 0, 0.5) than at Γ, and the conduction band is 0.04 eV higher at the zone-boundary point k = (0, 0, 0.5) than at Γ. In r²SCAN the valence-band top lies elsewhere, at the zone-boundary point k = (0, 0.5, 0.5). G₀W₀ puts the band there 0.13 eV below its own top. Here k is in the reciprocal axes of the conventional cell.", "In HSE06, G₀W₀'s two edge states lie 3.44 eV apart. With bare exact exchange in place of HSE06's exchange and correlation they would lie 14.2 eV apart, so screening takes back 10.4 eV. The quasiparticles' weights Z are 0.76 at the top and 0.76 at the bottom.", "Convergence: 16 k-points, with the screening and the empty bands cut off at 100 eV, give an unconverged 4.05 eV between the final edge states. Extrapolating the mesh, from 6 and 16 points, changes that by 0.00 eV. The DFT code's own correction for the incomplete basis, taken from two further runs on that finer mesh, one without it and one with it and with the program's own choice of bands and screening cutoff, changes those states' separation by −0.21 eV. The numerical error is about ±0.25 eV, mostly from the basis. That error's share from the basis isn't measured for this crystal, but is taken as 40% of the correction, and at least 0.25 eV.", "The compact d levels of V converge very slowly with the basis in GW, so where they form a band edge, the gap rests on the DFT code's correction for that basis, and may be off by a few tenths of an eV. But its accuracy isn't established for V, where the error may be larger. Spin–orbit coupling changes r²SCAN's gap by under 0.02 eV."], "on_the_method": {"caveats": ["The compact d levels of V converge very slowly with the basis in GW, so where they form a band edge, the gap rests on the DFT code's correction for that basis, and may be off by a few tenths of an eV. But its accuracy isn't established for V, where the error may be larger.", "The numerical error is about ±0.25 eV, mostly from the basis. That error's share from the basis isn't measured for this crystal, but is taken as 40% of the correction, and at least 0.25 eV."], "uncertainty_of_the_calculation": {"band gap": "0.25 eV"}}}, "run_times": {"this_calculation": ["G₀W₀@HSE06 quasiparticle energies with their ground state (48 atoms, 6 k-points, 1,744 bands, 100 eV screening cutoff): 2.6 min on 16 vCPUs (AMD EPYC).", "G₀W₀@HSE06 quasiparticle energies with their ground state (48 atoms, 16 k-points, 1,744 bands, 100 eV screening cutoff): 4.5 min on 60 vCPUs (AMD EPYC).", "G₀W₀@HSE06 quasiparticle energies without the basis correction, with their ground state (48 atoms, 16 k-points, 1,744 bands, 100 eV screening cutoff): 3.3 min on 60 vCPUs (Intel Xeon).", "G₀W₀@HSE06 quasiparticle energies with the basis correction, with their ground state (48 atoms, 16 k-points, 1,130 bands, 100 eV screening cutoff): 2.1 min on 60 vCPUs (Intel Xeon).", "r²SCAN single point with band energies (48 atoms, 16 k-points, bands at 3 k-points): 19 s on 16 vCPUs (Intel Xeon).", "r²SCAN+SOC single point with band energies (48 atoms, 16 k-points, with a search for the band edges over many further k-points): 71 s on 16 vCPUs (Intel Xeon).", "Together these used 11 vCPU-hours."]}}